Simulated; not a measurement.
{"property": "hyperfine couplings of a paramagnetic defect, as ESR and ENDOR would see them", "host": "4H-SiC", "formula": "SiC", "defect": "Ga on a site of Si next to Sc on a site of Si", "symbol": "Ga_Si–Sc_Si", "charge": -1, "spin_S": "1/2", "lies_on": "the hexagonal site of Si and the quasi-cubic site of Si", "method": "Every coupling is calculated by DFT, and not measured, in the plane-wave PAW program VASP 6.6.1 (a patched build), with the tensors as in Szász, Hornos, Marsman and Gali (Phys. Rev. B 88, 075202). Each is under its method's name: the screened hybrid HSE06; DD-PBE0, an unscreened hybrid with a share of 1/ε∞ = 0.151 of exact exchange (with ε∞ from r²SCAN in our DFT code); the meta-GGA r²SCAN; or the GGA PBEsol. With less exact exchange a trapped carrier tends to spread further. The cell has 160 sites, on r²SCAN's lattice from our DFT code, with the Γ point alone, a cutoff of 405 eV and the PAW files C, Ga_d_GW, Sc_sv and Si_GW. The starting structure and the spin came from an earlier search over sites, shapes and spins, in r²SCAN and HSE06 in our DFT code. HSE06 relaxed it at that spin, aiming at forces under 0.05 eV/Å. Each method was then made self-consistent at that one structure and spin, from HSE06's orbitals. To show the one k-point's error, which is probably smaller in the hybrids, PBEsol was also run on a 2×2×2 Monkhorst–Pack mesh. The contact term includes VASP's perturbative term for the core's polarisation at C and Sc, which VASP finds with a GGA's potential in every method. It leaves out the frozen core's polarisation at Ga and Si. The calculation is scalar-relativistic, with no spin–orbit coupling, and so has no g shift and no orbital term. It has no vibrations either. Nuclear spins, moments and abundances are from EasySpin's table, after Stone (IAEA INDC(NDS)-0658 and 0650).", "lab_check": "For nuclei other than transition-metal guests' own, the method passed its check against 73 measured couplings of 45 centres: HSE06's median error in a coupling's size was 7%, with 65 within 30%. DD-PBE0's was 7%, r²SCAN's 10% and PBEsol's 19%. HSE06's median error in 16 measured quadrupole couplings' sizes was 8%, and 58 of 71 centres had the point group of their source's model. Signs weren't checked, and many of the measured values were read from abstracts or from others' tables. Another 8 measured centres have no finished calculation.", "known_error": "In tests in HSE06 on a few centres, the largest coupling of the atom with the most spin changed by up to 7% in a cell twice as large (5 centres, in SiC, AlN, Si₃N₄ and HfO₂), by up to 3% with a higher cutoff and finer grids (9 centres), and by under 1% when relaxed further (10). In the first two of those tests, weaker couplings changed by up to 11% and 6%. All of those were at the Γ point. For five more centres in smaller cells of InGaZnO₄, In₂O₃ and ZnO, three of them at a mean-value point, the higher cutoff and finer grids changed none by over 4%. In narrower gaps the spin reaches further, and the errors are larger: for Se⁺ in Si, in PBEsol, 512 sites on a mesh changed the nearest Si's coupling by about 20%, and a weaker one by over a factor of two. Each PAW file was tested on a few small radicals or free ions, against all-electron X2C in PySCF in the same functional, with the coupling's operator by our own code. Each isotope below has VASP's error in a for the worst test with s-like spin, and for the worst with pure p or d spin, whose a comes from polarisation alone, where there was such a test. Those errors are percentages of the all-electron HSE06 value, and a positive one lies on the side away from zero. With p or d spin, much of r²SCAN's and PBEsol's difference from HSE06 in a is this error in the core's treatment, so b and the atoms' spins compare the functionals more fairly. The field gradients weren't tested in that way. Quadrupole couplings of B, Zn, Ga, Ge and In may be somewhat off. Searching 61 defects again, with three times the random moves, found a lower state at 7 of their 183 stable charges (4%).", "definitions": "Couplings are for H = S·A·I, with the state's whole spin S, and include the sign of the isotope's magnetic moment. The isotropic part a is the contact term. The axial part b is half of the dipolar principal value of largest size, so an axial tensor has a + 2b along its axis and a − b across it. At g = 2, 28.0 MHz splits a line by 1 mT. Vzz is the electric field gradient's principal value of largest size, and η is |Vxx − Vyy|/|Vzz|. In the methods other than HSE06, b and Vzz are from the principal values whose axes lie nearest to HSE06's. An atom's spin is the net spin, in electrons, of all the space that is nearer to it than to any other atom, so a vacancy's is shared among its neighbours. The parts by angular momentum are those within its PAW sphere, which misses much of a diffuse orbital and can take in some of a neighbour's. Places are in Å from the defect's middle. They and the axes are in the Cartesian frame of the primitive cell below. A small v is a vacancy.", "structure_in_HSE06": {"in_words": "One Sc lies on a 4-fold site of Si, with 4 C at 2.10 to 2.17 Å. One Ga lies on a 4-fold site of Si, with 4 C at 1.98 to 2.00 Å. Those two atoms are 2.98 Å apart.", "atoms_as_element_x_y_z_spin": ["Sc 0.75 -0.43 1.21 0.10", "Ga -0.75 0.43 -1.21 0.00", "C -0.72 2.32 -1.82 0.03", "C -2.37 -0.53 -1.81 0.03", "C 0.92 -0.52 -1.75 0.02", "C -1.04 0.60 0.76 0.56", "C 0.82 -2.46 0.68 0.02", "C 2.55 0.53 0.68 0.02", "C 0.80 -0.46 3.38 0.00"]}, "spin_on_all_atoms_by_element": {"HSE06": {"C": 0.87, "Ga": 0.0, "Sc": 0.1, "Si": 0.02}, "DD-PBE0": {"C": 0.86, "Ga": 0.0, "Sc": 0.1, "Si": 0.03}, "r²SCAN": {"C": 0.87, "Ga": 0.0, "Sc": 0.1, "Si": 0.02}, "PBEsol": {"C": 0.84, "Ga": 0.01, "Sc": 0.1, "Si": 0.05}, "PBEsol on the mesh": {"C": 0.84, "Ga": 0.01, "Sc": 0.1, "Si": 0.06}}, "isotopes": {"⁴⁵Sc": {"I": "7/2", "γ/2π_MHz/T": 10.359, "Q_barn": -0.22, "natural_abundance_percent": 100.0, "tests_on_radicals": {"with pure d spin": {"all_electron_a_in_HSE06_MHz": -230, "VASP's_error_percent": {"HSE06": 3, "r²SCAN": -24, "PBEsol": 4}}, "with s-like spin": {"all_electron_a_in_HSE06_MHz": 1569, "VASP's_error_percent": {"HSE06": -4, "r²SCAN": 1, "PBEsol": -4}}, "VASP's_error_in_b_in_HSE06_percent": 13}}, "⁶⁹Ga": {"I": "3/2", "γ/2π_MHz/T": 10.248, "Q_barn": 0.171, "natural_abundance_percent": 60.108, "tests_on_radicals": {"with s-like spin": {"all_electron_a_in_HSE06_MHz": 1783, "VASP's_error_percent": {"HSE06": -1, "r²SCAN": -3, "PBEsol": 0}}, "with pure p spin": {"all_electron_a_in_HSE06_MHz": -310, "VASP's_error_percent": {"HSE06": 22, "r²SCAN": 31, "PBEsol": 5}}, "VASP's_error_in_b_in_HSE06_percent": -2}}, "¹³C": {"I": "1/2", "γ/2π_MHz/T": 10.708, "natural_abundance_percent": 1.07, "tests_on_radicals": {"with s-like spin": {"all_electron_a_in_HSE06_MHz": 288, "VASP's_error_percent": {"HSE06": 1, "r²SCAN": 9, "PBEsol": 5}}, "with pure p spin": {"all_electron_a_in_HSE06_MHz": 83.2, "VASP's_error_percent": {"HSE06": 5, "r²SCAN": 40, "PBEsol": 19}}, "VASP's_error_in_b_in_HSE06_percent": 3}}, "²⁹Si": {"I": "1/2", "γ/2π_MHz/T": -8.465, "natural_abundance_percent": 4.6832, "tests_on_radicals": {"with s-like spin": {"all_electron_a_in_HSE06_MHz": -416, "VASP's_error_percent": {"HSE06": 1, "r²SCAN": -5, "PBEsol": 2}}, "with pure p spin": {"all_electron_a_in_HSE06_MHz": -145, "VASP's_error_percent": {"HSE06": 3, "r²SCAN": -15, "PBEsol": 8}}, "VASP's_error_in_b_in_HSE06_percent": -1}}}, "about_the_shells": "No symmetry was imposed on the runs. The approximate point group has those of the crystal's operations that keep the nearby atoms within 0.07 Å (0.2 Å in a flexible network, if its bonds match), and the main spins and their couplings within 15%, in HSE06 or on a mesh if one was run. Spins and tensors are averaged over it, since the supercell and its k-point often have less symmetry than the defect. Where they split like nuclei by more than that, the group found is too low. A shell is the nuclei of one element that lie about as far from the defect's middle and whose principal values match within about 5% of the largest, by symmetry or by chance. Its values are their mean, and its place, neighbours and axis are those of one of them. Only the defect's own atoms, those with the most spin and the most strongly coupled are given, and none that lies nearly as close to the defect's image in the next cell. The values are for one frozen structure, whose spin can be gathered on fewer atoms than ESR finds. A real centre that hops or tunnels between like distortions shows their average, and one on another of the host's sites may differ.", "approximate_point_group": "Cs", "shells": [{"nucleus": "⁴⁵Sc", "count": 1, "role": "the defect's own", "place_Å": "0.75 -0.43 1.21", "from_the_nearest_atom_with_the_most_spin_Å": 2.12, "neighbours": "4 C at 2.10 to 2.17 Å", "spin_on_each_atom": {"HSE06": 0.103, "DD-PBE0": 0.102, "r²SCAN": 0.105, "PBEsol": 0.101, "PBEsol on the mesh": 0.099}, "spin_in_its_sphere_in_HSE06": {"s": 0.005, "p": 0.032, "d": 0.103}, "core's_part_of_a_in_HSE06_MHz": -16.1, "axial_b_MHz": {"HSE06": 33.0, "DD-PBE0": 31.5, "r²SCAN": 31.7, "PBEsol": 27.6, "PBEsol on the mesh": 27.8}, "principal_values_in_HSE06_MHz": [115, 18.8, 12.9], "axis_of_b_in_HSE06": "0.87 -0.50 0.03", "quadrupole_coupling_eQVzz/h_MHz": {"HSE06": 11.3, "DD-PBE0": 10.8, "r²SCAN": 10.4, "PBEsol": 9.53, "PBEsol on the mesh": 10.3}, "η_in_HSE06": 0.8}, {"nucleus": "⁶⁹Ga", "count": 1, "role": "the defect's own", "place_Å": "-0.75 0.43 -1.21", "from_the_nearest_atom_with_the_most_spin_Å": 2.0, "neighbours": "4 C at 1.98 to 2.00 Å", "spin_on_each_atom": {"HSE06": 0.003, "DD-PBE0": 0.004, "r²SCAN": 0.003, "PBEsol": 0.009, "PBEsol on the mesh": 0.01}, "spin_in_its_sphere_in_HSE06": {"s": -0.005, "p": -0.002, "d": 0.013}, "isotropic_a_MHz": {"HSE06": -88.5, "DD-PBE0": -80.9, "r²SCAN": -85.3, "PBEsol": -56.4, "PBEsol on the mesh": -57.7}, "axial_b_MHz": {"HSE06": 4.32, "DD-PBE0": 4.27, "r²SCAN": 3.87, "PBEsol": 3.85, "PBEsol on the mesh": 3.83}, "principal_values_in_HSE06_MHz": [-94.6, -91.1, -79.9], "axis_of_b_in_HSE06": "0.08 -0.05 1.00", "quadrupole_coupling_eQVzz/h_MHz": {"HSE06": 17.2, "DD-PBE0": 15.9, "r²SCAN": 15.7, "PBEsol": 12.7, "PBEsol on the mesh": 12.9}, "η_in_HSE06": 0.11}, {"nucleus": "¹³C", "count": 1, "role": "the one with the most spin in HSE06", "place_Å": "-1.04 0.60 0.76", "neighbours": "2 Si at 1.82 to 1.83 Å, 1 Ga at 2.00 Å and 1 Sc at 2.12 Å", "spin_on_each_atom": {"HSE06": 0.564, "DD-PBE0": 0.513, "r²SCAN": 0.525, "PBEsol": 0.4, "PBEsol on the mesh": 0.422}, "spin_in_its_sphere_in_HSE06": {"s": 0.018, "p": 0.304}, "isotropic_a_MHz": {"HSE06": 54.5, "DD-PBE0": 46.1, "r²SCAN": 89.6, "PBEsol": 34.2, "PBEsol on the mesh": 35.8}, "core's_part_of_a_in_HSE06_MHz": -62.2, "axial_b_MHz": {"HSE06": 53.8, "DD-PBE0": 49.5, "r²SCAN": 52.0, "PBEsol": 38.1, "PBEsol on the mesh": 40.1}, "principal_values_in_HSE06_MHz": [162, 1.07, 0.31], "axis_of_b_in_HSE06": "0.78 -0.45 0.43"}, {"nucleus": "²⁹Si", "count": 2, "place_Å": "-2.36 -0.49 1.41", "from_the_nearest_atom_with_the_most_spin_Å": 1.83, "neighbours": "4 C at 1.83 to 1.88 Å", "spin_on_each_atom": {"HSE06": 0.003, "DD-PBE0": 0.004, "r²SCAN": 0.0, "PBEsol": 0.007, "PBEsol on the mesh": 0.007}, "spin_in_its_sphere_in_HSE06": {"s": -0.003, "p": -0.007, "d": 0.01}, "isotropic_a_MHz": {"HSE06": 28.4, "DD-PBE0": 24.4, "r²SCAN": 25.2, "PBEsol": 16.4, "PBEsol on the mesh": 16.9}, "axial_b_MHz": {"HSE06": 0.51, "DD-PBE0": 0.44, "r²SCAN": 0.61, "PBEsol": 0.3, "PBEsol on the mesh": 0.28}, "principal_values_in_HSE06_MHz": [29.4, 28.0, 27.7], "axis_of_b_in_HSE06": "-0.43 0.73 -0.54"}, {"nucleus": "¹³C", "count": 2, "place_Å": "-3.86 0.42 0.75", "from_the_nearest_atom_with_the_most_spin_Å": 2.82, "neighbours": "4 Si at 1.87 to 1.90 Å", "spin_on_each_atom": {"HSE06": 0.055, "DD-PBE0": 0.055, "r²SCAN": 0.054, "PBEsol": 0.053, "PBEsol on the mesh": 0.054}, "spin_in_its_sphere_in_HSE06": {"s": 0.003, "p": 0.033}, "isotropic_a_MHz": {"HSE06": 14.0, "DD-PBE0": 11.6, "r²SCAN": 15.9, "PBEsol": 8.09, "PBEsol on the mesh": 9.87}, "core's_part_of_a_in_HSE06_MHz": -6.68, "axial_b_MHz": {"HSE06": 6.3, "DD-PBE0": 6.28, "r²SCAN": 6.3, "PBEsol": 5.85, "PBEsol on the mesh": 5.87}, "principal_values_in_HSE06_MHz": [26.5, 7.74, 7.58], "axis_of_b_in_HSE06": "0.98 -0.15 0.11"}, {"nucleus": "¹³C", "count": 2, "place_Å": "-2.37 -0.53 -1.81", "from_the_nearest_atom_with_the_most_spin_Å": 3.11, "neighbours": "3 Si at 1.84 to 1.85 Å and 1 Ga at 1.98 Å", "spin_on_each_atom": {"HSE06": 0.029, "DD-PBE0": 0.032, "r²SCAN": 0.032, "PBEsol": 0.036, "PBEsol on the mesh": 0.034}, "spin_in_its_sphere_in_HSE06": {"s": 0.001, "p": 0.017}, "isotropic_a_MHz": {"HSE06": 4.61, "DD-PBE0": 4.08, "r²SCAN": 6.01, "PBEsol": 3.25, "PBEsol on the mesh": 3.57}, "core's_part_of_a_in_HSE06_MHz": -3.47, "axial_b_MHz": {"HSE06": 3.3, "DD-PBE0": 3.56, "r²SCAN": 3.62, "PBEsol": 3.81, "PBEsol on the mesh": 3.62}, "principal_values_in_HSE06_MHz": [11.2, 1.41, 1.21], "axis_of_b_in_HSE06": "0.76 0.31 0.58"}, {"nucleus": "²⁹Si", "count": 2, "place_Å": "-5.37 -0.47 1.38", "from_the_nearest_atom_with_the_most_spin_Å": 4.51, "neighbours": "4 C at 1.87 to 1.89 Å", "spin_on_each_atom": {"HSE06": 0.008, "DD-PBE0": 0.008, "r²SCAN": 0.008, "PBEsol": 0.008, "PBEsol on the mesh": 0.008}, "spin_in_its_sphere_in_HSE06": {"p": 0.004, "d": 0.002}, "isotropic_a_MHz": {"HSE06": -4.26, "DD-PBE0": -3.7, "r²SCAN": -4.85, "PBEsol": -3.49, "PBEsol on the mesh": -4.42}, "axial_b_MHz": {"HSE06": -1.97, "DD-PBE0": -1.96, "r²SCAN": -1.94, "PBEsol": -1.81, "PBEsol on the mesh": -1.86}, "principal_values_in_HSE06_MHz": [-8.21, -2.44, -2.14], "axis_of_b_in_HSE06": "0.86 0.41 -0.31"}, {"nucleus": "¹³C", "count": 2, "place_Å": "0.82 -2.46 0.68", "from_the_nearest_atom_with_the_most_spin_Å": 3.59, "neighbours": "3 Si at 1.82 to 1.85 Å and 1 Sc at 2.10 Å", "spin_on_each_atom": {"HSE06": 0.025, "DD-PBE0": 0.03, "r²SCAN": 0.03, "PBEsol": 0.04, "PBEsol on the mesh": 0.036}, "spin_in_its_sphere_in_HSE06": {"p": 0.015}, "isotropic_a_MHz": {"HSE06": 2.18, "DD-PBE0": 2.07, "r²SCAN": 3.52, "PBEsol": 2.06, "PBEsol on the mesh": 2.41}, "core's_part_of_a_in_HSE06_MHz": -2.94, "axial_b_MHz": {"HSE06": 2.81, "DD-PBE0": 3.32, "r²SCAN": 3.33, "PBEsol": 4.13, "PBEsol on the mesh": 3.56}, "principal_values_in_HSE06_MHz": [7.8, -0.84, -0.42], "axis_of_b_in_HSE06": "0.09 0.96 0.28"}], "agreement_between_methods": {"about": "Each is against HSE06. The overlap is 1 − Σ|s − s′|/Σ(|s| + |s′|) over all atoms, and is 1 where their spins are the same. The counts and the mean are over the shells above that have a principal value of 5 MHz or more in HSE06, and the mean is of the changes' sizes, in the principal value whose axis lies nearest to that of HSE06's largest.", "DD-PBE0": {"overlap_of_the_atoms'_spins": 0.95, "shells_with_the_same_sign_of_a": "8 of 8", "same_strongest_shell": true, "mean_change_in_the_largest_principal_value_percent": 10}, "r²SCAN": {"overlap_of_the_atoms'_spins": 0.95, "shells_with_the_same_sign_of_a": "8 of 8", "same_strongest_shell": true, "mean_change_in_the_largest_principal_value_percent": 13}, "PBEsol": {"overlap_of_the_atoms'_spins": 0.83, "shells_with_the_same_sign_of_a": "8 of 8", "same_strongest_shell": true, "mean_change_in_the_largest_principal_value_percent": 29}}, "host_crystal": {"space_group": "P6_3mc", "primitive_cell_Å": ["3.0779 0.0000 0.0000", "-1.5390 2.6655 0.0000", "0.0000 0.0000 10.0772"], "supercell_matrix": [[0, 4, 0], [2, -1, -1], [-5, -2, 0]], "nearest_image_Å": 12.3}, "run_times": ["a rough start in PBEsol or PBEsol+U, an HSE06 relaxation, and the couplings in HSE06 and then in the three other methods, and in PBEsol on a mesh, in VASP (160 atoms): 3,622 s on 16 vCPUs (Intel Xeon)."]}